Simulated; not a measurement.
{"formula": "Ni2MnSn", "space_group": "Fm-3m", "property": "relaxed structure and ground state", "method": {"name": "vdW-DF3-opt2", "program": "VASP 6.6.1", "in_general": "The crystal is relaxed with density functional theory in VASP, a plane-wave PAW code, using vdW-DF3-opt2, a nonlocal van der Waals functional, with spin. DFT starts from a learned potential's guess (PET-MAD or PET-OMat) where that lies near the starting structure, and from the starting structure too where the guess goes far. A few collinear magnetic orders are tried wherever a moment survives, and the relaxation keeps the starting symmetry unless such an order lowers it. All this is at 0 K, for perfectly ordered crystals, without zero-point energy, spin–orbit coupling or a Hubbard U. VASP gives the energies, forces and stresses, and our own optimiser moves the atoms and the cell, with the stress corrected for the finite cutoff.", "caveats": ["This functional's exchange is a GGA's, which makes a magnetic insulator's gap far too narrow, or closes it. In our test rev-vdW-DF2 gave NiCl₂ 1.0 eV, where HSE06 gave 4.2."]}, "notes": ["This functional's exchange is a GGA's, which makes a magnetic insulator's gap far too narrow, or closes it. In our test rev-vdW-DF2 gave NiCl₂ 1.0 eV, where HSE06 gave 4.2."], "structure": {"cell": {"a": 6.006}, "sites": [["Ni", "8c", 0.25, 0.25, 0.25], ["Mn", "4a", 0, 0, 0], ["Sn", "4b", 0.5, 0.5, 0.5]], "relaxed_in": "vdW-DF3-opt2", "starting_structure": "a measured one from the Crystallography Open Database", "before_relaxation": {"space_group": "Fm-3m", "cell": {"a": 6.06}, "sites": [["Ni", "8c", 0.25, 0.25, 0.25], ["Mn", "4a", 0, 0, 0], ["Sn", "4b", 0.5, 0.5, 0.5]]}}, "values": {"volume_Å3_per_atom": 13.54, "density_g_per_cm3": 8.92, "formation_energy_eV_per_atom": -0.154, "band_gap_eV": 0.0, "magnetic_order": "ferromagnetic", "net_spin_moment_μB_per_formula_unit": 4.0, "largest_atomic_spin_moment_μB": 3.47}, "measured": ["Measured at an unlisted temperature: a = 6.060 Å (Physica Status Solidi, Sectio A: Applied Research 76, K117, 1983; COD 1537755). The relaxed volume is 2.6% smaller."], "notes_on_the_results": {"notes": ["Relaxed Ni₂MnSn: space group Fm-3m, 4 atoms in the primitive cell, 13.54 Å³ per atom, 8.92 g/cm³", "Neighbours: Ni has 4 Mn at 2.60 Å, 4 Sn at 2.60 Å and 6 Ni at 3.00 Å. Mn has 8 Ni at 2.60 Å and 6 Sn at 3.00 Å. Sn has 8 Ni at 2.60 Å and 6 Mn at 3.00 Å.", "Formation energy: −0.154 eV per atom, from ferromagnetic fcc Ni (space group Fm-3m), antiferromagnetic fcc Mn (space group Fm-3m, not its usual form) and white Sn (space group I4_1/amd; vdW-DF3-opt2 puts this form 13 meV per atom lower than grey Sn).", "Magnetism: ferromagnetic, with a net moment of 4.00 μB per formula unit (μ₀M = 0.861 T). The moments within atomic spheres, whose radii are about 0.4 of each atom's shortest bond and so grow with it, are Ni 0.23, Mn 3.47 μB.", "This is the lowest state found from five collinear starts. On the structure relaxed from parallel spins, rougher runs with fewer k-points give the states these energies in meV per Mn, by the share of Mn–Mn pairs that are opposed: parallel, 0; 1/4 at 4.24 Å and half at 6.00 Å, +53; 2/3 at 4.24 Å and 1/3 at 6.00 Å, +61; half at 4.24 Å and all at 6.00 Å, +71. With each relaxed and with the full k-points, the best other state of short period lies 69 meV per Mn higher. An order that turns over less often, as with two layers up and two down, or unevenly, as with one spin in four, lies closer to parallel spins, at +53 meV per Mn in the rougher runs, but isn't counted as the best other state. The list leaves out further states, from +85 up.", "Band gap (vdW-DF3-opt2): none, so it is a metal. The density of states at the Fermi level, averaged over about 0.1 eV, is 0.65 per eV per atom. Its spin polarisation is 29%, in favour of the minority spin."]}, "run_times": {"this_calculation": ["VASP, vdW-DF3-opt2 single point, 6 runs (spin-polarised): from 28 s (4 atoms, 5×5×5 k-mesh, light settings) to 4.6 min (8 atoms, 500 k-points) on 16 vCPUs, summing to 9.4 min.", "VASP, vdW-DF3-opt2 single point, 2 runs (16 atoms, 128 k-points, spin-polarised, light settings): 2.6 to 5.8 min each on 32 vCPUs.", "The learned potential PET-OMat, finite-difference Hessian to precondition DFT's relaxation, 3 runs: from 8 s (4 atoms) to 11 s (8 atoms) on 4 vCPUs (AMD EPYC), summing to 29 s.", "VASP, vdW-DF3-opt2 relaxation, 3 runs (spin-polarised): from 1.9 min (4 atoms, 7×7×7 k-mesh, 2 steps) to 7.8 min (8 atoms, 196 k-points, 4 steps) on 16 vCPUs (AMD EPYC), summing to 14 min.", "VASP, vdW-DF3-opt2 single point with band energies (4 atoms, 2,000 k-points, bands at 83 k-points, spin-polarised): 94 s on 16 vCPUs (Intel Xeon).", "Together these used 11 vCPU-hours."]}}